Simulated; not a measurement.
{"formula": "Hf3SnB", "space_group": "Cmcm", "property": "optical response and colour of a metal", "method": {"name": "r²SCAN", "program": "dft", "known_error": "In our tests on 21 metals, its reflectance near 633 nm missed the measured one by 4 percentage points in the median, but by 19 to 28 in copper, TiN and AuAl₂, and in an earlier test by 38 in VN."}, "notes": ["The spectrum is that of independent particles, without local fields or spin–orbit coupling. The free electrons' damping isn't calculated, but taken as 0.1 eV. The transitions between bands are smeared by 0.1 eV, and their lifetimes, which would smooth peaks and dips, are left out.", "A reflectance is a flat surface's at normal incidence, and the colour is that of its mirror reflection in daylight. They and ε are means over polarisations. The film is free-standing and has that mean ε, and the sunlight is AM1.5G. The sphere is far smaller than the wavelength, and a value for a range is a mean over photon energy.", "The lowest plasmon is taken as the first energy at which ε₁ rises through zero with an ε₂ under 2, or under 5 if that zero is sharp. The strongest peak of energy loss can lie far higher. Over 8 eV ε₁ often grazes zero, so the plasmon can be many eV wide, and another zero could have counted. Its energy hasn't been tested against measurement."], "values": {"unscreened_plasma_energy_of_free_electrons_eV": 4.16, "least_unscreened_plasma_energy_over_polarisations_eV": 2.9, "polarisation_of_plasmon_and_onset": "along a", "lowest_plasmon_eV": 17.82, "interband_onset_eV": null, "reflectance_percent": {"450 nm": 44, "550 nm": 47, "633 nm": 48, "650 nm": 48}, "permittivity_at_633_nm": {"ε1": 5.4, "ε2": 18}, "interband_ε2": {"0.5 eV": 30, "0.75 eV": 18, "1 eV": 16, "1.25 eV": 17, "1.5 eV": 16, "2 eV": 17, "3 eV": 13, "5 eV": 10}, "colour_CIELAB": {"L*": 74, "a*": 1, "b*": 3, "C*": 3}, "sunlight_absorbed_by_an_opaque_piece_percent": 49, "daylight_through_a_10_nm_film_percent": 27, "width_of_hyperbolic_range_eV": 0.0, "absorption_of_a_small_sphere_in_water_um2_per_um3": {"400 to 700 nm": 15, "700 to 1350 nm": 6.5}, "mean_interband_ε2_from_800_to_2500_nm": 18}, "structure": {"cell": {"a": 3.498, "b": 11.694, "c": 9.281}, "sites": [["Hf", "4c", 0, 0.0363, 0.25], ["Hf", "8f", 0, 0.3711, 0.039], ["Sn", "4c", 0, 0.7502, 0.25], ["B", "4a", 0, 0, 0]], "relaxed_in": "r²SCAN", "starting_structure": "a calculated one from the Open Quantum Materials Database"}, "ground_state": {"method": "r²SCAN", "program": "dft", "energy_above_hull_meV_per_atom": 0, "magnetic_order": "none"}, "notes_on_the_results": {"notes": ["The free electrons' plasma energy is 4.16 eV (5.8 along a, 3.2 along b and 2.9 along c). The plasmon is given for light polarised along a, where the crystal conducts best. That polarisation's ε₁ first rises through zero at 1.57 eV, but with an ε₂ of 15 that is too damped to count as a plasmon. The lowest zero that is sharp, or has little loss, is the plasmon at 17.82 eV.", "For light polarised along a, the ε₂ of the transitions between bands is already over 1 at 0.3 eV, the lowest energy that is looked at, so no onset is given. A clear window, in which it stays under 1 just above the plasmon, is looked for only where the plasmon lies under 5 eV.", "At 633 nm, by axis, ε is −0.20 + 15i along a, 9.8 + 19i along b and 6.7 + 18i along c.", "The absorption of a small sphere of it in water has no strong, clear peak between 0.5 and 5 eV, but rises to 45 μm² per μm³ by 5 eV. The sphere's plasmon needs ε₁ near −3.5 and a small ε₂.", "From 4.99 eV to 6.76 eV, ε₁ is negative for one polarisation and positive for another, and that is the widest of several such stretches. But to count as hyperbolic it has to be larger in size than ε₂ in both, and no such range is 0.05 eV wide. Within that stretch it comes nearest at 5.63 eV, where ε is 1.3 + 7.3i along a, −1.4 + 7.9i along b and 0.90 + 8.0i along c."]}, "run_times": {"this_property": ["r²SCAN single point with independent-particle optics (10 atoms, 324 k-points, 184 bands, k·p interpolation between the k-points): 2.5 min on 4 vCPUs (AMD EPYC)."]}}